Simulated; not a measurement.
{"formula": "LaCrO3", "space_group": "Pm-3m", "property": "orbital make-up of the electronic states", "method": {"name": "r²SCAN+U (U = 1 eV on Cr), with Löwdin's projections of the states", "program": "our DFT code", "known_error": "In our tests on eleven compounds of Cr to Ni, VASP's U, which acts on other orbitals than our DFT code's, gave the d states 1 to 9 points more of the valence edge, in one made the lowest empty state another band's, and moved the d states' centre up by up to 0.4 eV and the anion's p down by up to 0.6 in the five where those were compared, while another choice of orbitals often changes a share by 10 to 60% of itself."}, "notes": ["Our DFT code projects the states on free atoms' orbitals, made orthogonal by Löwdin's method, and our own script averages over energy, so counts and shares are approximate.", "A shell's centre is the mean energy of the middle 80% of its filled states, over all its element's atoms, and its marks are the means around their 10% and 90% points. Its count includes its share of the bonds, so a formally empty shell has one too.", "What a shell has below the lowest energy that is counted, as in the 2s bands of N, O and F, is left out, so its count can be short.", "Energies are from the valence-band top, and states are counted down to −12 eV. A shell may have gaps between its marks, so its centre is a mean and needn't be a level. Weight in a distant band can pull a mark far out, and the centre too.", "The U lowers the filled states of the shell that it acts on and raises the empty ones, so these figures depend on its size.", "The shares of the highest filled and the lowest empty state are means over any states that are degenerate with them. Those within 0.3 eV can differ, since a flatter band nearby can outweigh that state.", "The rest of the states lies in shells that aren't named, such as most elements' outer s, or in no orbital, as between the atoms. Most metals' empty p shells aren't projected on, so their neighbours' counts and shares take in part of that weight.", "The d shell of La is wide enough to take in part of the neighbours' states, so its weight in the filled states can be too high.", "The f shell of La is empty in the free atom, so its count is mixed in from other states, and its weight in the filled states depends much on the projection.", "r²SCAN puts the empty f levels of La too low, so their share of the lowest empty states can be too high.", "The remaining notes are on the crystal's structure and ground state.", "A real form can lie above another if it is made at high pressure or temperature. DFT can also misrank two forms, as r²SCAN puts rutile above anatase, and hcp Co above bcc.", "In our tests on oxides, the gap in r²SCAN with a U missed measured ones by 0.5 eV on average, and was about as often too wide as too narrow.", "r²SCAN+U can choose the wrong magnetic order, or give one to a crystal that really has none."], "values": {"filled_shells": {"La 5d": {"electrons_per_atom": 1.1, "centre_eV": -3.9, "lower_mark_eV": -5.5, "upper_mark_eV": -1.2}, "La 4f": {"electrons_per_atom": 0.2, "centre_eV": -2.79, "lower_mark_eV": -5.0, "upper_mark_eV": -0.6}, "Cr 3d": {"electrons_per_atom": 4.1, "centre_eV": -2.56, "lower_mark_eV": -5.3, "upper_mark_eV": -0.2}, "O 2p": {"electrons_per_atom": 4.9, "centre_eV": -3.59, "lower_mark_eV": -5.5, "upper_mark_eV": -1.5}}, "shares_within_0.3_eV_of_the_valence_band_top_percent": {"Cr 3d": 60, "O 2p": 33, "La 5d": 3, "La 4f": 1, "the rest": 2}, "shares_within_0.3_eV_of_the_conduction_band_bottom_percent": {"La 5d": 79, "La 4f": 9, "Cr 3d": 9, "O 2p": 1, "the rest": 2}, "shares_of_the_highest_filled_state_percent": {"Cr 3d": 60, "O 2p": 34, "La 5d": 3, "La 4f": 2, "the rest": 2}, "shares_of_the_lowest_empty_state_percent": {"La 5d": 90, "Cr 3d": 8, "the rest": 2}}, "structure": {"cell": {"a": 3.875}, "sites": [["La", "1a", 0, 0, 0], ["Cr", "1b", 0.5, 0.5, 0.5], ["O", "3c", 0, 0.5, 0.5]], "relaxed_in": "r²SCAN+U (U = 1 eV on Cr)", "starting_structure": "a calculated one from the Materials Project"}, "ground_state": {"method": "r²SCAN+U", "program": "our DFT code", "energy_above_hull_meV_per_atom": 40, "magnetic_order": "antiferromagnetic"}, "notes_on_the_results": {"notes": ["The remaining notes are on the crystal's structure and ground state.", "The crystal lies 40 meV per atom above another structure of this formula, a measured one (COD 2104121) in space group Pnma."]}, "run_times": {"this_property": ["Our DFT code, r²SCAN+U single point with density of states (10 atoms, 6×6×6 k-mesh, 13×13×13 k-mesh for the density of states, spin-polarised): 7 s on 16 vCPUs (AMD EPYC)."]}}